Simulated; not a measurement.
{"formula": "Fr3Cu3As2", "space_group": "R-3m", "property": "spin–orbit splittings at the band edges", "method": {"name": "r²SCAN with spin–orbit coupling", "program": "dft", "known_error": "In our tests on 11 semiconductors with no atom heavier than tellurium, r²SCAN's split-off energies were typically 5% under the measured ones (in Carrier and Wei, arXiv:cond-mat/0403409), while its gaps are usually too narrow, and its spin splittings have had only one test against measurement (Sakano et al., arXiv:1205.3005)."}, "notes": ["The bands, and so the gap, were made self-consistent with spin–orbit coupling, with no atom moved.", "The crystal has an inversion, which with time reversal keeps every level twofold, so no band's spins are split.", "Coordinates of k are in the reciprocal axes of the conventional cell.", "The remaining notes are on the crystal's structure and ground state.", "Nearly all the compounds of Fr from which the hull is built are copies of like elements' compounds, so a missing competing phase is likelier than usual.", "The gap in r²SCAN+rVV10 is typically 20 to 30% too narrow, by our tests."], "values": {"r²SCAN_gap_without_the_coupling_eV": 1.46, "r²SCAN_gap_with_the_coupling_eV": 1.45, "valence_top_at": "zone-boundary point k = (0, 0.5, 1)", "conduction_bottom_at": "zone-boundary point k = (0, 0, 1.5)", "valence_spin_splitting_meV": 0, "valence_spin_splitting_coefficient_α_eV_Å": 0, "conduction_spin_splitting_meV": 0, "conduction_spin_splitting_coefficient_α_eV_Å": 0}, "structure": {"cell": {"a": 6.373, "c": 21.137}, "sites": [["Fr", "3a", 0, 0, 0], ["Fr", "6c", 0, 0, 0.4093], ["Cu", "9d", 0.5, 0, 0.5], ["As", "6c", 0, 0, 0.2338]], "relaxed_in": "r²SCAN+rVV10", "starting_structure": "a guess, made by putting other elements into another crystal's structure, with its cell estimated from like compounds, by learned potentials and a fit to DFT's volumes"}, "ground_state": {"method": "r²SCAN+rVV10", "program": "dft", "energy_above_hull_meV_per_atom": 17, "magnetic_order": "none"}, "notes_on_the_results": {"notes": ["Without the coupling, neither edge is a threefold level that lies clear of the other bands, so no split-off energy is given."]}, "run_times": {"this_property": ["r²SCAN single point, 2 runs (8 atoms): 15 s (50 k-points) and 19 s (196 k-points) on 4 vCPUs (Intel Xeon).", "r²SCAN single point with band energies, 2 runs (8 atoms, 50 k-points): 31 s (bands at 35 k-points) and 37 s (bands at 49 k-points) on 4 vCPUs (Intel Xeon).", "r²SCAN+SOC single point with band energies (8 atoms, 50 k-points, with a search for the band edges over many further k-points): 87 s on 16 vCPUs (AMD EPYC).", "Together these used 30 vCPU-minutes."]}}